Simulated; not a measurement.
{"formula": "Fe5Al8", "space_group": "I-43m", "property": "vacancy", "of": {"defect": "Fe vacancy", "site": ["Fe", "12e", 0.3593, 0, 0], "ends_as": "Al on Fe's site beside a vacancy of Al", "charge": 0}, "method": {"name": "r²SCAN supercell, relaxed in a fixed cell", "program": "dft", "known_error": "In 25 pure metals the vacancy's energy was 0.3 eV from the measured one on average and up to 1.1 eV off; no alloy or metallic compound was checked, and of magnetic compounds only two oxides, whose O vacancies were 0.3 and 0.9 eV too high."}, "notes": ["It is in an antiferromagnetic supercell of 104 atoms that repeats every 12.5 Å.", "In the compound the chemical potential of Fe is at most its element's, and wherever it is lower, the vacancy costs less by as much.", "An element's sites are numbered in the order in which the structure lists them.", "The remaining notes are on the crystal's structure and ground state.", "r²SCAN puts the magnetic metals Cr, Fe and Co too low in energy beside many of their compounds, so one that has been made can seem unstable, most of all where that element is among its competing phases.", "r²SCAN can give a metal moments that are too large, or that the real one lacks, and can choose the wrong order."], "structure": {"cell": {"a": 8.81}, "sites": [["Fe", "8c", 0.1688, 0.1688, 0.1688], ["Fe", "12e", 0.3593, 0, 0], ["Al", "8c", 0.3944, 0.3944, 0.3944], ["Al", "24g", 0.1893, 0.1893, 0.4621]], "relaxed_in": "r²SCAN", "starting_structure": "a calculated one from the Materials Project"}, "values": {"formation_energy_with_its_atom_put_in_its_element_eV": 0.6, "the_same_with_no_atom_moved_eV": 1.82, "element_as": "ferromagnetic bcc Fe (space group Im-3m)", "change_of_net_moment_muB": 3.1}, "ground_state": {"method": "r²SCAN", "program": "dft", "energy_above_hull_meV_per_atom": 44, "magnetic_order": "antiferromagnetic"}, "notes_on_the_results": {"notes": ["Of the sites that DFT relaxed, the cheapest is Fe2.", "Relaxing moves the nearest atoms: 3 Fe by between 0.10 Å inwards and 0.08 Å outwards; 10 Al by between 2.35 Å inwards and 0.16 Å outwards. One Al atom moves into the empty site and leaves its own, so the defect is an antisite beside a vacancy of Al. The distances that shorten by 0.4 Å or more, to under 3.6 Å, are 1 Al–Fe from 5.16 to 2.77 Å, 2 Al–Al from 4.14 to 2.67 Å, 1 Al–Al from 4.72 to 2.77 Å, 3 Al–Al from 3.40 to 2.81 Å, 2 Al–Al from 3.40 to 2.88 Å, 2 Al–Al from 3.40 to 2.99 Å and 6 more, which may include new bonds.", "A learned potential (PET-OMat) gave DFT its first guesses, and found no other low minimum by pushing the atoms around this vacancy. The potential also relaxed nearby atoms of other elements into the empty site. Only its lowest result was a further starting structure for DFT, with one Al moved in from 2.5 Å away. That led to the lowest form. A form with the site still empty could persist behind a barrier, which wasn't calculated. Such a starting structure might lower another site too. Such a search can miss a still lower form. Also relaxed: Fe2 from its first guess, 0.82 eV higher (its largest move is Al's 0.22 Å); Fe1, 0.97 eV higher (its largest move is Fe's 0.08 Å). Part of that comparison is only on the relaxation's coarser k-points."]}, "run_times": {"this_property": ["The learned potential PET-OMat, relaxations of a supercell with a vacancy (103 atoms, 2 defect positions): 61 s on 16 vCPUs (AMD EPYC).", "r²SCAN relaxation in a fixed cell, 4 runs (16 k-points, spin-polarised): from 2.1 min (103 atoms, 5 steps) to 13 min (104 atoms, 6 steps) on 16 vCPUs, summing to 24 min.", "r²SCAN single point, 6 runs (spin-polarised): from 21 s (52 atoms, 32 k-points) to 7.9 min (103 atoms, 5×5×5 k-mesh) on 16 vCPUs, summing to 14 min.", "r²SCAN single point (103 atoms, 5×5×5 k-mesh, spin-polarised): 15 min on 32 vCPUs (Intel Xeon).", "Together these used 19 vCPU-hours.", "Its runs, timed or not, include those on the perfect crystal, but not any shared ones behind its element's energy.", "Besides those, the learned potential PET-OMat, relaxations with an atom of another element moved into the empty site: 13 min on 16 vCPUs (Intel Xeon), for 64 vacancies at once."]}}